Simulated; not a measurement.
{"formula": "CaSe", "space_group": "Fm-3m", "property": "the optical frequencies, with the atoms that move in each", "method": {"name": "lattice dynamics at Γ, starting from the crystal as relaxed in OFR2", "program": "VASP 6.6.1", "run_in": "OFR2", "as_run": ["VASP calculated the vibrations at Γ from displacements in OFR2, for the relaxed crystal."], "in_general": "The harmonic frequencies at the zone centre of the primitive cell are calculated in the ground state's own method and magnetic order, for a metal or an insulator. They leave out the longitudinal shift, anharmonicity and the rest of the zone, so they can't show that a crystal is stable. Against 15 or more crystals' measurements, r²SCAN's and HSE06's highest frequency was typically 2 or 3% off, more if soft. Our DFT code gives the force constants, or VASP the forces on displaced atoms, from which our own scripts take them. The scripts impose the crystal's symmetry and the acoustic sum rule, and find the modes."}, "notes": ["VASP calculated the vibrations at Γ from displacements in OFR2, for the relaxed crystal."], "structure": {"cell": {"a": 5.866}, "sites": [["Ca", "4a", 0, 0, 0], ["Se", "4b", 0.5, 0.5, 0.5]], "relaxed_in": "OFR2", "starting_structure": "a measured one from the Crystallography Open Database"}, "values": {"lowest_optical_vibration_at_Γ_in_cm⁻¹": 186, "highest_vibration_at_Γ_without_the_longitudinal_shift_in_cm⁻¹": 186}, "notes_on_the_results": {"notes": ["Optical vibrations at Γ in cm⁻¹: 186 (×3). Its kinetic energy is 66% Ca and 34% Se. In a polar crystal these are the transverse frequencies.", "Each element's frequency in cm⁻¹, if one of its atoms moved in every primitive cell, all in step, with the other atoms held, as a root mean square over sites and directions: Ca 152 and Se 108. The root mean square of all the frequencies at Γ, with the three acoustic ones as zero, is 132 cm⁻¹."]}, "run_times": {"this_calculation": ["VASP, OFR2 forces in one displaced cell for Γ phonons, 2 runs (2 atoms, 6×6×6 k-mesh): 72 s to 1.8 min each on 16 vCPUs (AMD EPYC)."]}}